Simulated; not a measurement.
{"formula": "MoFe2B", "space_group": "Cmcm", "property": "plasma frequency and Fermi velocity", "method": {"name": "r²SCAN", "program": "The DFT code and BoltzTraP2 26.3.1", "known_error": "In our tests on 28 metals, its plasma frequencies missed the measured ones by 13% in the median and were mostly too high, most of all in the magnets Fe and FeSn, at 1.7 and 2.6 times the measured."}, "notes": ["BoltzTraP2 interpolated the bands from 540 irreducible k-points. The sums over the Fermi surface are at 300 K, without spin–orbit coupling. The plasma frequency is Drude's, unscreened. All electrons are taken to have one mean free path λ, which isn't calculated. Correlations that make electrons heavier are left out.", "These are the figures of the magnetic order that is given, and can change much with that order.", "The remaining notes are on the crystal's structure and ground state.", "r²SCAN puts the magnetic metals Cr, Fe and Co too low in energy beside many of their compounds, so one that has been made can seem unstable, most of all where that element is among its competing phases.", "r²SCAN can give a metal moments that are too large, or that the real one lacks, and can choose the wrong order."], "structure": {"cell": {"a": 3.027, "b": 8.513, "c": 6.64}, "sites": [["Mo", "4c", 0, 0.0575, 0.25], ["Fe", "8f", 0, 0.3532, 0.0532], ["B", "4c", 0, 0.7683, 0.25]], "relaxed_in": "r²SCAN", "starting_structure": "a calculated one from the Alexandria database"}, "values": {"plasma_frequency_eV": 2.16, "rms_fermi_velocity_1e5_m_per_s": 1.96, "resistivity_times_mean_free_path_1e-16_ohm_m2": 22.1, "lowest_plasma_frequency_eV": 1.9, "highest_plasma_frequency_eV": 2.4, "resistivity_times_mean_free_path_along_best_axis_1e-16_ohm_m2": 20.1, "resistivity_times_mean_free_path_along_worst_axis_1e-16_ohm_m2": 26.0}, "ground_state": {"method": "r²SCAN", "program": "dft", "energy_above_hull_meV_per_atom": 93, "magnetic_order": "antiferromagnetic"}, "notes_on_the_results": {"notes": ["The plasma frequency is 2.40 eV along a, 2.15 along c and 1.90 along b, with a root mean square of 2.16. On their own k-mesh, these sums have 0.50 states per eV and atom at the Fermi level.", "The resistivity times λ is 20.1 × 10⁻¹⁶ Ω m² along a, 20.9 along c and 26.0 along b, with a harmonic mean of 22.1."]}, "run_times": {"this_property": ["r²SCAN single point with band energies, 6 runs (16 atoms, 540 k-points, spin-polarised): from 15 s (bands at 90 k-points) to 42 s (bands at 320 k-points) on 16 vCPUs (AMD EPYC), summing to 3.2 min.", "BoltzTraP2, band interpolation and Boltzmann transport, 3 runs (16 atoms, 20 bands): from 6 s (224 irreducible k-points) to 10 s (540 irreducible k-points) on 4 vCPUs (AMD EPYC), summing to 23 s.", "Together these used 53 vCPU-minutes."]}}